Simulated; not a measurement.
{"formula": "Cs3Pb2Cl7", "space_group": "I4/mmm", "property": "spin–orbit splittings at the band edges", "method": {"name": "r²SCAN with spin–orbit coupling", "program": "dft", "known_error": "In our tests on 11 semiconductors with no atom heavier than tellurium, r²SCAN's split-off energies were typically 5% under the measured ones (in Carrier and Wei, arXiv:cond-mat/0403409), while its gaps are usually too narrow, and its spin splittings have had only one test against measurement (Sakano et al., arXiv:1205.3005)."}, "notes": ["The bands, and so the gap, were made self-consistent with spin–orbit coupling, with no atom moved.", "The crystal has an inversion, which with time reversal keeps every level twofold, so no band's spins are split.", "Coordinates of k are in the reciprocal axes of the conventional cell.", "The remaining notes are on the crystal's structure and ground state.", "Without spin–orbit coupling, the gap in r²SCAN+rVV10 of a halide of Tl or Pb is typically about 10% too narrow.", "With spin–orbit coupling a gap in r²SCAN+rVV10 is usually too narrow, so it needn't be nearer the real one than the gap without."], "structure": {"cell": {"a": 5.61, "c": 28.218}, "sites": [["Cs", "2a", 0, 0, 0], ["Cs", "4e", 0, 0, 0.18], ["Pb", "4e", 0, 0, 0.399], ["Cl", "2b", 0, 0, 0.5], ["Cl", "4e", 0, 0, 0.2992], ["Cl", "8g", 0, 0.5, 0.0954]], "relaxed_in": "r²SCAN+rVV10", "starting_structure": "a calculated one from the Alexandria database"}, "values": {"r²SCAN_gap_without_the_coupling_eV": 2.76, "r²SCAN_gap_with_the_coupling_eV": 1.74, "valence_top_at": "zone-boundary point k = (0.5, 0.5, 0)", "conduction_bottom_at": "zone-boundary point k = (0.5, 0.5, 0)", "valence_spin_splitting_meV": 0, "valence_spin_splitting_coefficient_α_eV_Å": 0, "conduction_spin_splitting_meV": 0, "conduction_spin_splitting_coefficient_α_eV_Å": 0}, "ground_state": {"method": "r²SCAN+rVV10", "program": "dft", "energy_above_hull_meV_per_atom": 25, "magnetic_order": "none"}, "notes_on_the_results": {"notes": ["Without the coupling, neither edge is a threefold level that lies clear of the other bands, so no split-off energy is given."]}, "run_times": {"this_property": ["r²SCAN single point, 2 runs (12 atoms): 10 s (25 k-points) and 10 s (100 k-points) on 4 vCPUs (AMD EPYC).", "r²SCAN single point with band energies, 2 runs (12 atoms, 25 k-points): 8 s (bands at 7 k-points) and 12 s (bands at 29 k-points) on 4 vCPUs (AMD EPYC).", "r²SCAN+SOC single point with band energies (12 atoms, 25 k-points, with a search for the band edges over many further k-points): 6 s on 16 vCPUs (AMD EPYC).", "Together these used 4.3 vCPU-minutes."]}}